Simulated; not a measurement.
{"formula": "Sr2CoMoO6", "space_group": "C2/m", "property": "orbital make-up of the electronic states", "method": {"name": "r²SCAN+U (U = 2.3 eV on Co and 2.7 eV on Mo), with Löwdin's projections of the states", "program": "our DFT code", "known_error": "In our tests on eleven compounds of Cr to Ni, VASP's U, which acts on other orbitals than our DFT code's, gave the d states 1 to 9 points more of the valence edge, in one made the lowest empty state another band's, and moved the d states' centre up by up to 0.4 eV and the anion's p down by up to 0.6 in the five where those were compared, while another choice of orbitals often changes a share by 10 to 60% of itself."}, "notes": ["Our DFT code projects the states on free atoms' orbitals, made orthogonal by Löwdin's method, and our own script averages over energy, so counts and shares are approximate.", "A shell's centre is the mean energy of the middle 80% of its filled states, over all its element's atoms, and its marks are the means around their 10% and 90% points. Its count includes its share of the bonds, so a formally empty shell has one too.", "What a shell has below the lowest energy that is counted, as in the 2s bands of N, O and F, is left out, so its count can be short.", "Energies are from the valence-band top, and states are counted down to −12 eV. A shell may have gaps between its marks, so its centre is a mean and needn't be a level. Weight in a distant band can pull a mark far out, and the centre too.", "The U lowers the filled states of the shell that it acts on and raises the empty ones, so these figures depend on its size.", "The shares of the highest filled and the lowest empty state are means over any states that are degenerate with them. Those within 0.3 eV can differ, since a flatter band nearby can outweigh that state.", "The rest of the states lies in shells that aren't named, such as most elements' outer s, or in no orbital, as between the atoms. Most metals' empty p shells aren't projected on, so their neighbours' counts and shares take in part of that weight.", "The empty d shell of Sr is projected on for the shares, and not for the counts.", "The d shell of Sr is wide enough to take in part of the neighbours' states, so its weight in the filled states can be too high.", "The remaining notes are on the crystal's structure and ground state.", "In our tests on oxides, the gap in r²SCAN with a U missed measured ones by 0.5 eV on average, and was about as often too wide as too narrow.", "r²SCAN+U can choose the wrong magnetic order, or give one to a crystal that really has none.", "With a U, an order of the d orbitals can distort a crystal far more than it really does."], "caution": "The crystal's structure or ground state is in some doubt; see the notes after the results.", "values": {"filled_shells": {"Co 3d": {"electrons_per_atom": 7.1, "centre_eV": -2.62, "lower_mark_eV": -5.4, "upper_mark_eV": -0.2}, "Mo 4d": {"electrons_per_atom": 3.3, "centre_eV": -5.0, "lower_mark_eV": -6.1, "upper_mark_eV": -3.2}, "O 2p": {"electrons_per_atom": 5.1, "centre_eV": -2.94, "lower_mark_eV": -5.5, "upper_mark_eV": -1.1}}, "shares_within_0.3_eV_of_the_valence_band_top_percent": {"Co 3d": 65, "O 2p": 32, "Mo 4d": 1, "Sr 4d": 1, "the rest": 1}, "shares_within_0.3_eV_of_the_conduction_band_bottom_percent": {"Mo 4d": 56, "O 2p": 23, "Co 3d": 11, "Sr 4d": 6, "the rest": 4}, "shares_of_the_highest_filled_state_percent": {"Co 3d": 66, "O 2p": 32, "Sr 4d": 1, "the rest": 1}, "shares_of_the_lowest_empty_state_percent": {"Mo 4d": 49, "O 2p": 24, "Co 3d": 20, "Sr 4d": 3, "the rest": 5}}, "structure": {"cell": {"a": 9.689, "b": 5.58, "c": 5.632, "beta": 125.52}, "sites": [["Sr", "4i", 0.2512, 0, 0.7553], ["Co", "2a", 0, 0, 0], ["Mo", "2d", 0, 0.5, 0.5], ["O", "4i", 0.2603, 0, 0.3149], ["O", "8j", 0.0289, 0.2593, 0.7677]], "relaxed_in": "r²SCAN+U (U = 2.3 eV on Co and 2.7 eV on Mo)", "starting_structure": "a calculated one from the Materials Project"}, "ground_state": {"method": "r²SCAN+U", "program": "our DFT code", "energy_above_hull_meV_per_atom": 0, "magnetic_order": "antiferromagnetic"}, "notes_on_the_results": {"notes": ["The remaining notes are on the crystal's structure and ground state.", "The crystal's relaxation began in space group I4/mmm with 10 atoms in the primitive cell, and didn't keep that symmetry.", "The electrons with a U may settle in several states, and this is the lowest that a search found in this cell."]}, "run_times": {"this_property": ["Our DFT code, r²SCAN+U single point with density of states, 2 runs (20 atoms, 108 k-points, 864-point k-mesh for the density of states, spin-polarised): 5.6 to 6.1 min each on 16 vCPUs (AMD EPYC).", "Of these, the runs added for the analysis of the shells (methods run: r²SCAN+U) used 89 vCPU-minutes.", "Of these, the runs added for the analysis of the band edges (methods run: r²SCAN+U) used 98 vCPU-minutes.", "A calculation may also rest on runs that weren't added for it."]}}